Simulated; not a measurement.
{"formula": "YIr4Zn8", "space_group": "I4/mmm", "property": "electric field gradients and quadrupole couplings", "method": {"name": "r²SCAN", "program": "dft", "known_error": "These runs use's own PAW data, which differ from the ground state's."}, "notes": ["The gradients are for atoms at rest. Vzz is the tensor's principal value of largest size. A coupling is the size of eQVzz/h, for the isotope's tabulated quadrupole moment Q (Stone, IAEA, INDC(NDS)-0833, 2021). A site's number counts its element's sites in the structure's order.", "Spin–orbit coupling is left out, which can move the gradients at and beside Ir. In our tests it moved some heavy elements' by next to nothing, and Bi's in Bi₂Se₃ by over half."], "caution": "Some of these results are doubtful; see the notes after them.", "structure": {"cell": {"a": 8.498, "c": 5.578}, "sites": [["Y", "2a", 0, 0, 0], ["Ir", "8f", 0.25, 0.25, 0.25], ["Zn", "8i", 0.336, 0, 0], ["Zn", "8j", 0.2736, 0.5, 0]], "relaxed_in": "r²SCAN", "starting_structure": "a calculated one from the Alexandria database"}, "values": {"sites": {"Y": {"Vzz_1e21_V_per_m2": 6.01, "asymmetry": 0.0}, "Ir": {"Vzz_1e21_V_per_m2": -28.5, "asymmetry": 0.06, "Vzz_axis": "along c (towards a neighbouring Ir)", "isotope": "191Ir", "quadrupole_coupling_size_MHz": 562, "highest_NQR_line_MHz": 281}, "Zn1": {"Vzz_1e21_V_per_m2": 9.41, "asymmetry": 0.97, "isotope": "67Zn", "quadrupole_coupling_size_MHz": 27.8, "highest_NQR_line_MHz": 7.38}, "Zn2": {"Vzz_1e21_V_per_m2": 9.78, "asymmetry": 0.87, "isotope": "67Zn", "quadrupole_coupling_size_MHz": 28.8, "highest_NQR_line_MHz": 7.8}}}, "ground_state": {"method": "r²SCAN", "program": "dft", "energy_above_hull_meV_per_atom": 33, "magnetic_order": "none"}, "notes_on_the_results": {"notes": ["Among the atoms of Ir, Vzz lies along 4 different directions.", "By Löwdin's projections in the DFT code, Ir's d orbitals hold 8.49 electrons, and dxy + dx²−y² − (dxz + dyz)/2 − dz² is +0.12, with z along the axis of Vzz. These counts move charge from anions to cations, so they compare only between sites with like neighbours, and to about 0.03 electron. A positive imbalance makes Vzz more positive, but uneven p orbitals, which aren't counted, often outweigh it.", "The gradient at Ir is less sure than the known error says.", "At Y, Zn1 and Zn2, a coarser mesh of k-points may change the gradient by up to a quarter, or by 0.04 × 10²¹ V/m² where it is small.", "Where the asymmetry is near 1, Vzz's sign and axis say little."]}, "run_times": {"this_property": ["r²SCAN single point with electric field gradients (13 atoms, 1,215 k-points): 31 s on 4 vCPUs (Intel Xeon).", "r²SCAN single point with electric field gradients on a coarser k-mesh as a check (13 atoms, 500 k-points): 60 s on 4 vCPUs (Intel Xeon).", "r²SCAN single point (13 atoms, 500 k-points): 50 s on 4 vCPUs (AMD EPYC).", "Together these used 9.4 vCPU-minutes."]}}